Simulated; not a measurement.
{"formula": "Mg2TeSe", "space_group": "I-42d", "property": "effective masses", "method": {"name": "r²SCAN+rVV10 without spin–orbit coupling or phonons, as the bare bands' conductivity masses, averaged over each edge's carriers at 300 K", "program": "The DFT code and BoltzTraP2 26.3.1", "known_error": "In our tests against HSE06 with spin–orbit coupling, r²SCAN's mean masses were 8% off for the electrons of 12 semiconductors and 13% off for the holes of nine, which were mostly too light."}, "notes": ["A carrier's mass is the harmonic mean over directions.", "The distance to the next band is the least at one k-point, among the states within 0.1 eV of the edge.", "Spin–orbit coupling on its heavy atoms can change the masses markedly.", "The remaining notes are on the crystal's structure and ground state.", "The gap in r²SCAN+rVV10 is typically 20 to 30% too narrow, by our tests.", "With spin–orbit coupling a gap in r²SCAN+rVV10 is usually too narrow, so it needn't be nearer the real one than the gap without."], "values": {"electron_mass_mₑ": 0.21, "electron_masses_by_direction_mₑ": {"in the ab plane": 0.21, "along c": 0.21}, "electron_density_of_states_mass_mₑ": 0.2, "effective_density_of_conduction_states_at_300_K_per_cm3": 2.3e+18, "conduction_bottom_at": "Γ", "distance_to_the_next_conduction_band_eV": 0.21, "hole_mass_mₑ": 1.5, "hole_masses_by_direction_mₑ": {"in the ab plane": 1.8, "along c": 1.1}, "hole_density_of_states_mass_mₑ": 2.0, "effective_density_of_valence_states_at_300_K_per_cm3": 7.1e+19, "valence_top_at": "Γ", "distance_to_the_next_valence_band_eV": 0.04}, "structure": {"cell": {"a": 6.191, "c": 12.314}, "sites": [["Mg", "8d", 0.2774, 0.25, 0.125], ["Te", "4a", 0, 0, 0], ["Se", "4b", 0, 0, 0.5]], "relaxed_in": "r²SCAN+rVV10", "starting_structure": "a calculated one from the Alexandria database"}, "ground_state": {"method": "r²SCAN+rVV10", "program": "dft", "energy_above_hull_meV_per_atom": 23, "magnetic_order": "none"}, "notes_on_the_results": {"notes": ["The remaining notes are on the crystal's structure and ground state.", "An estimate puts this formula's other structure higher. It rests on a stored DFT result in the DFT code's r²SCAN, shifted by a fit to the scale of the DFT code's r²SCAN+rVV10. Only the shift depends on a structure that a learned potential relaxed."]}, "run_times": {"this_property": ["r²SCAN+rVV10 single point with band energies, 2 runs (8 atoms, 36 k-points): 19 s (bands at 30 k-points) and 34 s (bands at 54 k-points) on 4 vCPUs (AMD EPYC).", "r²SCAN+rVV10 single point with band energies, 4 runs (8 atoms, 36 k-points): from 15 s (bands at 173 k-points) to 49 s (bands at 320 k-points) on 16 vCPUs (AMD EPYC), summing to 2.0 min.", "BoltzTraP2, band interpolation and Boltzmann transport (8 atoms, 5 bands, 478 irreducible k-points): 12 s on 4 vCPUs (AMD EPYC).", "Together these used 37 vCPU-minutes."]}}